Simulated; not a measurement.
{"formula": "KCoRhCl6", "space_group": "C2", "property": "magnetic ground state among collinear orders", "method": {"name": "r²SCAN+U+rVV10 (U = 2.3 eV on Co)", "program": "dft", "known_error": "On oxides and halides with a U in our tests, it told rightly whether a magnet has a net moment or is an antiferromagnet in 158 of 184, missed measured ordered moments by 0.3 μB on average, and gave an order to 10 of 11 that really have none. Its competing phases and elements may have used any of our builds. Put on one zero, their energies agreed within 0.13 meV per atom in nine of ten, but about one magnetic run in fifty ended in another state."}, "notes": ["The moments are spins alone, and a site's is that within a sphere whose radius is about 0.4 of its atom's shortest bond.", "A label such as Cl3 counts that element's sites, in the structure's order.", "The crystal's structure is within 0.1 Å of space group P312.", "In our tests on five chlorides and bromides, the gap in r²SCAN with a U was up to 1.5 eV too narrow.", "With a U, an order of the d orbitals can distort a crystal far more than it really does."], "caution": "Some of these results are doubtful; see the notes after them.", "values": {"magnetic_order": "ferromagnetic", "kind_of_order_is_decided_in_this_method": false, "net_moment_μB_per_formula_unit": 3.0, "magnetisation_T": 0.15, "site_moments_μB": {"Co": 2.67, "Cl3": 0.03, "Cl2": 0.03, "Cl1": 0.03}, "list_of_orders": [{"order": "spins opposed in all of the Co–Co pairs at 6.16 Å, half at 6.19 Å and none at 6.90 Å", "energy_meV_per_magnetic_atom": -0.1}, {"order": "spins opposed in all of the Co–Co pairs at 6.16 Å, half at 6.19 Å and all at 6.90 Å", "energy_meV_per_magnetic_atom": -0.1}, {"order": "spins opposed in none of the Co–Co pairs at 6.16 Å, all at 6.19 Å and none at 6.90 Å", "energy_meV_per_magnetic_atom": -0.1}, {"order": "spins opposed in none of the Co–Co pairs at 6.16 Å, all at 6.19 Å and all at 6.90 Å", "energy_meV_per_magnetic_atom": -0.1}, {"order": "parallel spins", "energy_meV_per_magnetic_atom": 0}]}, "structure": {"cell": {"a": 6.164, "b": 10.738, "c": 6.897, "beta": 90.07}, "sites": [["K", "2a", 0, 0, 0], ["Co", "2b", 0, 0.667, 0.5], ["Rh", "2b", 0, 0.334, 0.5], ["Cl", "4c", 0.1338, 0.4946, 0.6971], ["Cl", "4c", 0.1714, 0.1844, 0.6962], ["Cl", "4c", 0.1885, 0.8225, 0.6946]], "relaxed_in": "r²SCAN+U+rVV10 (U = 2.3 eV on Co)", "starting_structure": "a calculated one from the Alexandria database"}, "ground_state": {"method": "r²SCAN+U+rVV10", "program": "dft", "energy_above_hull_meV_per_atom": 25}, "notes_on_the_results": {"notes": ["By their coarse meshes of k-points, the list's energies can be several meV off.", "The lowest orders that were compared lie within 1 meV per magnetic atom of each other, so in this method the crystal would order only below about 10 K, if at all, unless other pairs of spins couple more strongly.", "The crystal's relaxation began in space group P312 with 9 atoms in the primitive cell, and didn't keep that symmetry.", "The magnetic order is undecided, since the lowest states are too close to rank with confidence. One of them has opposed spins and no net moment, and the values are for another.", "No state is clearly lower than this one, of those found from seven collinear starts. The list's distances and energies, per Co, are from rougher runs with fewer k-points, on the structure relaxed from parallel spins. With the full k-points, and relaxed only where that promised a gain, the best other state lies 0.1 meV per Co lower. That is so slight that parallel spins are shown by convention. The list leaves out further states, from 0.0 up.", "The electrons with a U may settle in several states, and this is the lowest that a search found in this cell. The orbitals with a U have less symmetry than the starting structure, and the atoms were free to follow. A run that starts from free atoms' orbitals, with high parallel spins, ends instead in a metal. That lies 100 meV per atom above the lowest state that a search of the orbitals finds, with both on a starting guess that a learned potential had relaxed and DFT hadn't."]}}